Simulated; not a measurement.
{"material": "LuAlSi", "space_group": "Cmcm (63)", "method": "Plane-wave PAW DFT in our DFT code, on a perfect, fully ordered crystal, which may really be disordered, or stable only at another pressure or temperature. The main method, r²SCAN, relaxed it at 0 K within its space group, and searched its primitive cell for a lower electronic or magnetic state. Its Fermi surface is in r²SCAN, PBEsol, LAK (the meta-GGA of Lebeda, Aschebrock and Kümmel), HSE06 and r²SCAN with spin–orbit coupling, all from that structure and any moments, with no further search. Spin–orbit coupling is left out unless it's named. The interpolated bands were cut into sheets at a row of energies, for a thermal mean at 295 K, and Chambers's formula was summed over the electrons' semiclassical orbits on them, without magnetic breakdown. Except in any section on phonons, the scattering isn't calculated. Every state is assumed to have either the same mean free path λ or the same relaxation time, whose size then cancels from the weak-field Hall coefficient.", "definitions": "The Hall tensor R is that of E = (R B) × J, and is negative for electrons. Its mean is a third of its trace. The Hall density is 1/|eR|, from that mean, and counts the carriers only for a single round pocket. ρλ is the resistivity times an equal path, and its mean is that of the mean conductivity. The Hall mobility is the size of the mean R over the mean resistivity, so in an anisotropic metal it mixes directions. It's left out where the anisotropy is extreme, or puts it above the mobility for every choice of axes. The ballistic conductance is per area of the named plane. x lies along a, y in the plane of a and b, and z at right angles to both.", "tests": "Our tests, as shares of a Hall tensor's largest component (or of 0.5e-10 m³/C, if that is more), for assumed scattering: in the main method, finer meshes and sheets moved about 4,000 metals' tensors at 0 K by a median 0.3%, about one in 100 by over 10%, and the worst by 56%. Our own sum over the triangles stands in for the orbits where the usual sheets failed, where ρλ differs over tenfold between directions, or where the tensors at 0 and 295 K lie very far apart. In PBEsol, VASP with BoltzTraP2 repeated 131 cells of up to 8 atoms within a median 2.5% for equal paths and 5% for equal times, though a tenth were over about 20% off, and the worst 73%. The finer settings moved the mean transverse magnetoresistance at 100 T nm by a median 0.3% of itself and up to 20%, where it's over 0.001%. HSE06's k-mesh is twice as coarse as the others', and neither it nor the phonons' meshes were tested.", "lab_check": "Our Hall coefficients missed their lab check, which was fixed beforehand for equal paths. In 15 nonmagnetic compounds at room temperature, two of them silicides and none an aluminide, the main method's differed from the measured ones by a median 59%, with one sign wrong, and 5 of 14 elements' signs were wrong too. For equal times the compounds' differed by 57%, with no sign wrong. With the phonons' own scattering they differed by 39%, with no sign wrong, in the 14 that gave a value. Most of the measurements are of films or were read off figures, and three doubtful ones were left out. Other studies of three of our worst misses, which we looked for only afterwards, differ from those used by up to tenfold and lie nearer to ours, so these figures may overstate our errors up to twofold.", "doubts": ["Some of these results are doubtful; see the notes after them."], "with_the_phonons'_scattering": "Its phonons weren't calculated, so its stability is unchecked too.", "Hall_coefficient_at_295_K_for_assumed_scattering_1e-10_m3_C": {"r²SCAN": {"equal_mean_free_paths": {"field along a": -0.044, "field along b": -0.489, "field along c": 5.26, "mean": 1.58}, "equal_relaxation_times": {"field along a": -2.4, "field along b": -3.13, "field along c": 3.69, "mean": -0.617}}, "PBEsol": {"equal_mean_free_paths": {"field along a": -0.487, "field along b": -0.347, "field along c": 5.32, "mean": 1.5}, "equal_relaxation_times": {"field along a": -2.93, "field along b": -3.15, "field along c": 3.74, "mean": -0.778}}, "LAK": {"equal_mean_free_paths": {"field along a": 0.238, "field along b": -0.605, "field along c": 5.24, "mean": 1.62}, "equal_relaxation_times": {"field along a": -2.02, "field along b": -3.13, "field along c": 3.98, "mean": -0.39}}, "HSE06": {"equal_mean_free_paths": {"field along a": -0.006, "field along b": -0.588, "field along c": 5.46, "mean": 1.62}, "equal_relaxation_times": {"field along a": -2.15, "field along b": -3.21, "field along c": 4.01, "mean": -0.447}}, "r²SCAN with spin–orbit coupling": {"equal_mean_free_paths": {"field along a": -0.114, "field along b": -0.667, "field along c": 5.35, "mean": 1.52}, "equal_relaxation_times": {"field along a": -2.53, "field along b": -3.3, "field along c": 3.25, "mean": -0.862}}}, "its_mean_for_equal_paths": {"sign": "All 5 methods with a value have it positive, though they share that assumption.", "range_across_methods_1e-10_m3_C": 0.12, "as_percent_of_their_mean_size": 7.7, "equal_times_give_the_opposite_sign_in": ["r²SCAN", "PBEsol", "LAK", "HSE06", "r²SCAN with spin–orbit coupling"]}, "by_band_in_r²SCAN_for_equal_paths": {"about": "The bands near the Fermi level, upwards in energy, but for those with next to no part. Two that a screw axis sticks together on a face of the zone count as one.", "bands": [{"percent_of_the_conductivity": 56.8, "part_of_the_mean_Hall_coefficient_1e-10_m3_C": 3.58}, {"percent_of_the_conductivity": 43.2, "part_of_the_mean_Hall_coefficient_1e-10_m3_C": -2.01}]}, "magnetoresistance": {"about": "The rise of the resistivity in a field, in % and to no finer than 0.001, for equal paths. It depends only on the field times the path. A mean is over fields and currents along x, y and z. These values have no lab check.", "transverse_mean": {"r²SCAN": {"100 T nm": 1.2, "1000 T nm": 38.0}, "PBEsol": {"100 T nm": 1.2, "1000 T nm": 39.0}, "LAK": {"100 T nm": 1.1, "1000 T nm": 38.0}, "HSE06": {"100 T nm": 1.2, "1000 T nm": 37.0}, "r²SCAN with spin–orbit coupling": {"100 T nm": 1.2, "1000 T nm": 39.0}}, "longitudinal_mean": {"r²SCAN": {"100 T nm": 0.45, "1000 T nm": 16.0}, "PBEsol": {"100 T nm": 0.46, "1000 T nm": 16.0}, "LAK": {"100 T nm": 0.43, "1000 T nm": 15.0}, "HSE06": {"100 T nm": 0.44, "1000 T nm": 16.0}, "r²SCAN with spin–orbit coupling": {"100 T nm": 0.42, "1000 T nm": 15.0}}, "in_r²SCAN_at_100_T_nm": {"field along x": {"current along x": 0.23, "current along y": 0.64, "current along z": 0.52}, "field along y": {"current along x": 1.1, "current along y": 0.77, "current along z": 1.5}, "field along z": {"current along x": 1.3, "current along y": 2.1, "current along z": 0.33}}}, "Fermi_surface": {"r²SCAN": {"rho_lambda_1e-16_ohm_m2": {"along a": 12.5, "along b": 30.3, "along c": 20.5, "mean": 18.6}, "mean_speed_1e5_m_s": 7.75, "ballistic_conductance_1e15_S_m2": {"(001)": 0.372, "(100)": 0.528, "(010)": 0.288, "(110)": 0.501, "(101)": 0.472, "(011)": 0.364, "(111)": 0.456}}, "PBEsol": {"rho_lambda_1e-16_ohm_m2": {"along a": 12.5, "along b": 29.2, "along c": 20.4, "mean": 18.4}, "mean_speed_1e5_m_s": 7.19, "ballistic_conductance_1e15_S_m2": {"(001)": 0.376, "(100)": 0.532, "(010)": 0.295, "(110)": 0.504, "(101)": 0.474, "(011)": 0.369, "(111)": 0.458}}, "LAK": {"rho_lambda_1e-16_ohm_m2": {"along a": 12.4, "along b": 30.4, "along c": 20.6, "mean": 18.5}, "mean_speed_1e5_m_s": 8.05, "ballistic_conductance_1e15_S_m2": {"(001)": 0.371, "(100)": 0.531, "(010)": 0.288, "(110)": 0.504, "(101)": 0.474, "(011)": 0.363, "(111)": 0.458}}, "HSE06": {"rho_lambda_1e-16_ohm_m2": {"along a": 12.5, "along b": 30.1, "along c": 21.1, "mean": 18.7}, "mean_speed_1e5_m_s": 8.71, "ballistic_conductance_1e15_S_m2": {"(001)": 0.363, "(100)": 0.527, "(010)": 0.289, "(110)": 0.501, "(101)": 0.471, "(011)": 0.358, "(111)": 0.455}}, "r²SCAN with spin–orbit coupling": {"rho_lambda_1e-16_ohm_m2": {"along a": 12.6, "along b": 30.4, "along c": 20.8, "mean": 18.7}, "mean_speed_1e5_m_s": 7.69, "ballistic_conductance_1e15_S_m2": {"(001)": 0.368, "(100)": 0.526, "(010)": 0.287, "(110)": 0.499, "(101)": 0.47, "(011)": 0.361, "(111)": 0.454}}}, "at_0_K": {"Hall_coefficient_1e-10_m3_C": {"r²SCAN": {"equal_mean_free_paths": {"field along a": -0.085, "field along b": -0.502, "field along c": 5.11, "mean": 1.51}, "equal_relaxation_times": {"field along a": -2.37, "field along b": -3.15, "field along c": 3.66, "mean": -0.618}}}, "largest_change_of_a_component_with_finer_meshes_and_sheets_in_r²SCAN": {"equal_mean_free_paths": {"1e-10_m3_C": 0.007, "percent_of_the_largest_component": 0.1}, "equal_relaxation_times": {"1e-10_m3_C": 0.01, "percent_of_the_largest_component": 0.3}}}, "copper_calculated_likewise": {"Hall_coefficient_at_295_K_1e-10_m3_C": {"with_the_phonons'_scattering": {"r²SCAN": -0.399, "PBEsol": -0.389, "RPBE": -0.477}, "equal_mean_free_paths": {"r²SCAN": -0.357, "PBEsol": -0.358, "LAK": -0.35, "HSE06": -0.375}, "equal_relaxation_times": {"r²SCAN": -0.452, "PBEsol": -0.453, "LAK": -0.444, "HSE06": -0.472}}, "transverse_magnetoresistance_at_100_T_nm_percent": {"r²SCAN": 0.027, "PBEsol": 0.027, "LAK": 0.027, "HSE06": 0.028}}, "structure_in_r²SCAN": {"conventional_cell": {"lengths_A": [3.9441, 9.9928, 5.5839], "angles_deg": [90.0, 90.0, 90.0]}, "primitive_vectors_A": [[1.972, -4.9964, 0.0], [1.972, 4.9964, 0.0], [0.0, 0.0, 5.5839]], "fractional_sites": [["Lu", 0.6949, 0.3051, 0.25], ["Lu", 0.3051, 0.6949, 0.75], ["Al", 0.0, 0.0, 0.0], ["Al", 0.0, 0.0, 0.5], ["Si", 0.3981, 0.6019, 0.25], ["Si", 0.6019, 0.3981, 0.75]]}, "notes_on_the_results": {"doubts": ["The mean Hall coefficient's sign depends on the scattering: r²SCAN's for equal paths is the opposite of that for equal times, and so may be wrong.", "In r²SCAN its ρλ differs 2.4-fold between directions, so a polycrystal's Hall coefficient can lie far from this mean."]}, "run_times": ["r²SCAN relaxation of the crystal, with a search for lower electronic states, in our DFT code (6 atoms): 143 s on 32 vCPUs (AMD EPYC 9755).", "r²SCAN Fermi sheets at 295 K, with their orbits in a magnetic field, in our DFT code (6 atoms): 164 s on 16 vCPUs (Intel Xeon).", "r²SCAN Fermi sheets at 0 K, with their orbits in a magnetic field, in our DFT code, 2 runs (6 atoms): 25 to 173 s each on 16 vCPUs (Intel Xeon).", "PBEsol Fermi sheets at 295 K, with their orbits in a magnetic field, in our DFT code (6 atoms): 569 s on 16 vCPUs (Intel Xeon).", "LAK Fermi sheets at 295 K, with their orbits in a magnetic field, in our DFT code (6 atoms): 101 s on 16 vCPUs (Intel Xeon).", "HSE06 Fermi sheets at 295 K, with their orbits in a magnetic field, in our DFT code (6 atoms): 97 s on 16 vCPUs (AMD EPYC).", "r²SCAN with spin–orbit coupling Fermi sheets at 295 K, with their orbits in a magnetic field, in our DFT code (6 atoms): 275 s on 16 vCPUs (Intel Xeon)."]}